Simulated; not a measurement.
{"formula": "MgPd3Ag2", "space_group": "Cmmm", "property": "optical response and colour of a metal", "method": {"name": "r²SCAN", "program": "dft", "known_error": "In our tests on 21 metals, its reflectance near 633 nm missed the measured one by 4 percentage points in the median, but by 19 to 28 in copper, TiN and AuAl₂, and in an earlier test by 38 in VN."}, "notes": ["The spectrum is that of independent particles, without local fields or spin–orbit coupling. The free electrons' damping isn't calculated, but taken as 0.1 eV. The transitions between bands are smeared by 0.1 eV, and their lifetimes, which would smooth peaks and dips, are left out.", "A reflectance is a flat surface's at normal incidence, and the colour is that of its mirror reflection in daylight. They and ε are means over polarisations. The film is free-standing and has that mean ε, and the sunlight is AM1.5G. The sphere is far smaller than the wavelength, and a value for a range is a mean over photon energy.", "r²SCAN puts the filled d bands of Ag too high, so any transitions from them begin too low, in a true metal by some tenths of an eV.", "The lowest plasmon is taken as the first energy at which ε₁ rises through zero with an ε₂ under 2, or under 5 if that zero is sharp."], "structure": {"cell": {"a": 4.455, "b": 13.378, "c": 6.398}, "sites": [["Mg", "4i", 0, 0.1626, 0], ["Pd", "4k", 0, 0, 0.2461], ["Pd", "8n", 0, 0.3296, 0.2376], ["Ag", "2b", 0.5, 0, 0], ["Ag", "2c", 0.5, 0, 0.5], ["Ag", "4j", 0, 0.1667, 0.5]], "relaxed_in": "r²SCAN", "starting_structure": "a calculated one from the Alexandria database"}, "values": {"unscreened_plasma_energy_of_free_electrons_eV": 5.67, "least_unscreened_plasma_energy_over_polarisations_eV": 5.45, "polarisation_of_plasmon_and_onset": "none, as they are those of the mean ε", "lowest_plasmon_eV": null, "interband_onset_eV": null, "reflectance_percent": {"450 nm": 54, "550 nm": 60, "633 nm": 62, "650 nm": 62}, "permittivity_at_633_nm": {"ε1": -8.0, "ε2": 17}, "interband_ε2": {"0.5 eV": 21, "0.75 eV": 25, "1 eV": 26, "1.25 eV": 24, "1.5 eV": 22, "2 eV": 16, "3 eV": 8.6, "5 eV": 4.3}, "plasmonic_quality_−ε1/ε2_at_633_nm": 0.48, "colour_CIELAB": {"L*": 82, "a*": 0, "b*": 5, "C*": 5}, "sunlight_absorbed_by_an_opaque_piece_percent": 36, "daylight_through_a_10_nm_film_percent": 29, "width_of_hyperbolic_range_eV": 0.0, "absorption_of_a_small_sphere_in_water_um2_per_um3": {"400 to 700 nm": 22, "700 to 1350 nm": 5.6}, "mean_interband_ε2_from_800_to_2500_nm": 23}, "ground_state": {"method": "r²SCAN", "program": "dft", "energy_above_hull_meV_per_atom": 16, "magnetic_order": "none"}, "notes_on_the_results": {"notes": ["The free electrons' plasma energy is 5.67 eV (6.0 along a, 5.5 along b and 5.6 along c). The mean ε₁ first rises through zero at 6.71 eV, but with an ε₂ of 2.0 that is too damped to count as a plasmon. With such a loss a zero counts only if its width is under a fifth of its energy, and this one's width is 2.49 eV. The mean ε has no plasmon up to 24 eV. By axis, the lowest plasmons are: none under 8 eV (a zero at 6.66 eV is too damped) along a, none under 8 eV (a zero at 6.68 eV is too damped) along b and 6.78 eV along c.", "Up to 8 eV, the mean ε₂ of the transitions between bands has a local peak of 27 at 0.9 eV. It is already over 1 at 0.3 eV, the lowest energy that is looked at, so no onset is given.", "At 633 nm, depending on the polarisation, it reflects 61% along a, 62% along b and 63% along c, a contrast of 2 points.", "The absorption of a small sphere of it in water has no strong, clear peak between 0.5 and 5 eV, but rises to 103 μm² per μm³ by 5 eV. The sphere's plasmon needs ε₁ near −3.5 and a small ε₂.", "From 6.67 eV to 6.78 eV, ε₁ is negative for one polarisation and positive for another. But to count as hyperbolic it has to be larger in size than ε₂ in both, and no such range is 0.05 eV wide. Within that stretch it comes nearest at 6.73 eV, where ε is 0.10 + 2.1i along a, 0.09 + 2.0i along b and −0.09 + 1.9i along c."]}, "run_times": {"this_property": ["r²SCAN single point with independent-particle optics (12 atoms, 320 k-points, 80-point k-mesh for the optics, 192 bands, k·p interpolation between the k-points): 2.2 min on 4 vCPUs (AMD EPYC)."]}}